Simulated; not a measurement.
{"title": "Selective deposition: the packing of a layer of aniline on bare amorphous HfO₂", "series": [{"series": "Selective deposition: a layer of aniline on each surface", "what_changes": "the surface"}, {"series": "Selective deposition: a layer of each inhibitor on bare amorphous HfO₂", "what_changes": "the inhibitor"}], "layer": "a layer of C₆H₆N and H from aniline, held by N–Hf bonds", "equation": "aniline → C₆H₆N* + H*", "notation": "A star marks what is bound to the surface. The bonds to the face that are named or listed are only those of each molecule's largest fragment.", "method": {"slab": "The slab was cut from a glass that the learned potential PET-MAD-S 1.6 quenched from the melt, and that r²SCAN+rVV10 relaxed to zero stress. Its lower part is held, and carries three split water molecules. That potential placed the water, and annealed the slab, and r²SCAN+rVV10 then chose among several forms. For this record DFT relaxed all but the 49 held atoms of the slab's 93 (Hf₂₈H₆O₅₉), in a periodic cell of 11.05 by 10.82 Å at 92° (1.19 nm²) that is 30 Å high.", "dft": "Plane-wave PAW DFT, with a cutoff of 540 eV (around which the plane waves fade out), the Γ point alone, Gaussian smearing of 0.01 eV and a dipole correction. Each gas is one molecule in a box, at the same cutoff. Structures were converged on r²SCAN+rVV10's own forces, nearly always to 0.04 eV/Å, and to 0.1 unless a doubt says otherwise, by our optimiser, in which a learned potential only chooses the next point. Each energy is then a single point with a search for lower electronic states, magnetic ones included. The values in HSE06-D3(BJ), optB88-vdW, rev-vdW-DF2 and ωB97M-V are such single points on r²SCAN+rVV10's structures, and not those methods' own minima or saddles.", "form": "Its form is the product of a first reaction on the clean face: scission of its N–H bond. Our rule on r²SCAN+rVV10's rates picked it as the likeliest to last, of the forms that were calculated.", "search": "Molecules were added one at a time, from 309 starts in all, which the potential PET-MAD (PET-MAD-S 1.6, learned from r²SCAN without spin), with D3(BJ) added, relaxed and ranked. The molecules could change their sites, and evenly spaced starts were tried too. The best were also annealed from 450 K with a second learned potential. At each listed coverage DFT took a few steps from the best few of each search, and relaxed the lowest. A lower packing may exist.", "lower_forms": "In r²SCAN+rVV10, the search for a precursor's reactions on this layer found the layer with a hole 0.17 eV lower. DFT relaxed each such form, in which molecules or protons have moved. The energies below are the lowest forms', but the structures, their other properties and the run times are the first search's."}, "known_errors": ["This method's transition states missed our check against measurements: r²SCAN+rVV10 put 18 of 19, mostly of small molecules on silicon and metals, lower against the gas than experiments do, and was off by 0.38 eV on average (76% of their mean size, or 3.7 decades in a rate at 250 °C), and rev-vdW-DF2 by 0.30 eV (59%). A second check judged r²SCAN+rVV10's mean errors by pass marks that we fixed beforehand. Its measurements are mostly of small molecules, and its desorptions mostly of weakly bound ones, near 200 K. The 55 free-energy barriers to desorption from metals were 22% off, mostly too high, which passes, but is no better than guessing one value for all (rev-vdW-DF2 was 30% off, mostly too low, and misses). Without Au and Ag r²SCAN+rVV10's error is 32%, which would miss. The 31 on bare oxides and graphite were 18% off, which passes (rev-vdW-DF2 was 29% off, and misses). The 20 prefactors of desorption were 1.5 decades off, mostly too high, which only just passes, but is no better than guessing one value for all. The 16 free-energy barriers to a first reaction on metals were 26% off, mostly too low, which misses (rev-vdW-DF2 was 26% off, mostly too low, and misses). The 14 free-energy barriers to a layer's decomposition on metals were 51% off, mostly too high, which misses, and is no better than guessing one value for all (rev-vdW-DF2 was 50% off, and misses). The worst was four times too high, in a perfect layer that left its fragments no free site, and 3 more layers gave no value. The 10 chances that a precursor reacts at a collision were 4.2 decades off, too high in 8, which misses, and is no better than guessing one value for all (rev-vdW-DF2 was 4.0 decades off, too high in 8, and misses). About half of those references are our estimates from the dose that saturates a face, whereas the calculation is for its best site. The 12 chances that H₂ or CH₄ reacts at a collision with a metal were 1.6 decades off, too high in 12, which passes (rev-vdW-DF2 was 1.0 decades off, too high in 10, and passes). The 43 full layers' densities were 27% off, which misses. On metals the outcome was right for 42 of 43 molecules that react on heating, and 18 of 27 that leave whole, which misses. Another 5 of its slowest cases hadn't ended. No rate was checked for a precursor of Mo, Ru or Hf, on a native oxide, or for any precursor on a layer.", "Of 30 random early layers that were searched again, twice as hard and from another seed, 28 (nine on conductors) were compared in r²SCAN+rVV10, as the other two had since been given another form. The full layer's count changed in 10 (36%), by one molecule in seven and by two in three, so its density is rough. At the same coverage the mean energy of adding moved by 0.05 eV on average (4% of its mean size), either way. The first molecule's moved by over 0.1 eV in five, and by 0.69 eV (32%) at most.", "This is one patch of 1.2 nm² of one glass, whose sites differ from each other and from other patches'.", "Every molecule takes one form, that of the first on the clean face, and counts only if it lies about as close to the face as that. Later reactions, such as further bonds to the face or cross-links, are left out, as are the barriers to adding each molecule. The cell holds a whole number of molecules, so the density comes in steps of 0.84 per nm². A real layer has disorder and gaps that so small a cell can't show.", "Energies are electronic ones, extrapolated to no smearing, with no zero-point, thermal or entropy terms and no spin–orbit coupling. They hold for this slab and coverage, and the slab's size wasn't varied for this case.", "These are calculated steps on ideal slabs, and no forecast of whether or where a film grows, even where the methods agree. A rule that we built on such steps called 22 of 50 published cases of selective deposition rightly (44%), where always saying “no selectivity” gets 25."], "coverages": {"about": "An energy of adding is the equation's, for each molecule that was added since the row before, and is negative where that is favourable. Heights are those of each molecule's top atom above the clean face's four highest heavy atoms. The hidden share and the widest opening (a circle's diameter) are of the molecules' van der Waals spheres, seen from straight above. The spacing is the mean distance to the nearest molecule's foot. Charges are Bader's, for each molecule's largest fragment. All but the energies are r²SCAN+rVV10's.", "in_order": [{"molecules": 0, "per_nm2": 0.0, "dipole_e_Å": -0.37, "levels_from_the_vacuum_eV": {"highest_filled": -7.08, "lowest_empty": -2.79}}, {"molecules": 1, "per_nm2": 0.8, "energy_of_adding_eV": {"r²SCAN+rVV10": -2.03, "rev-vdW-DF2": -1.72, "optB88-vdW": -1.86, "HSE06-D3(BJ)": -2.17, "ωB97M-V": -2.12}, "bonds_to_the_face": {"N–Hf": {"for_each_molecule": 1.0, "mean_Å": 2.07}}, "heights_Å": [4.2], "spacing_Å": 10.8, "hidden_share": 0.28, "widest_opening_Å": 8.8, "charge_e": -0.6, "protons_on_the_face": {"O–H": 1}, "dipole_e_Å": -0.26, "levels_from_the_vacuum_eV": {"highest_filled": -5.29, "lowest_empty": -2.52}}, {"molecules": 2, "per_nm2": 1.7, "is": "the full layer", "bonds_to_the_face": {"N–Hf": {"for_each_molecule": 1.0, "mean_Å": 2.24}}, "formulas_after_protons_moved": {"C₆H₇N": 1, "C₆H₆N": 1}, "heights_Å": [1.7, 4.3], "spacing_Å": 4.4, "hidden_share": 0.6, "widest_opening_Å": 4.1, "charge_e": -0.28, "protons_on_the_face": {"O–H": 1}, "dipole_e_Å": 0.04, "levels_from_the_vacuum_eV": {"highest_filled": -5.13, "lowest_empty": -2.08}}, {"molecules": 3, "per_nm2": 2.5, "is": "one more than the full layer", "bonds_to_the_face": {"N–Hf": {"for_each_molecule": 1.0, "mean_Å": 2.32}}, "hydrogen_bonds": {"its N–H to the face's O": {"for_each_molecule": 0.3, "mean_Å": 1.68}}, "formulas_after_protons_moved": {"C₆H₇N": 2, "C₆H₆N": 1}, "heights_Å": [3.7, 4.4, 4.9], "spacing_Å": 3.9, "hidden_share": 0.73, "widest_opening_Å": 3.8, "charge_e": -0.19, "protons_on_the_face": {"O–H": 1}, "dipole_e_Å": 0.19, "levels_from_the_vacuum_eV": {"highest_filled": -4.88, "lowest_empty": -1.85}}]}, "full_layer": {"criterion": "By our own criterion the layer is full once further molecules would each gain over 0.5 eV less than the first, on average. That is the least limit that we use.", "molecules": 2, "per_nm2": 1.7, "count_by_each_method_among_the_listed_coverages": {"r²SCAN+rVV10": 2, "rev-vdW-DF2": 2, "optB88-vdW": 2, "HSE06-D3(BJ)": 2, "ωB97M-V": 2}}, "values": [{"quantity": "the energy of adding the first molecule", "eV": {"r²SCAN+rVV10": -2.03, "rev-vdW-DF2": -1.72, "optB88-vdW": -1.86, "HSE06-D3(BJ)": -2.17, "ωB97M-V": -2.12}, "agreement": "The slab's 5 methods with dispersion agree on the sign, and span 0.45 eV, or 22% of r²SCAN+rVV10's value."}, {"quantity": "the mean energy of adding a molecule, up to the full layer", "eV": {"r²SCAN+rVV10": -2.05, "rev-vdW-DF2": -1.76, "optB88-vdW": -1.96, "HSE06-D3(BJ)": -2.21, "ωB97M-V": -2.18}, "agreement": "The slab's 5 methods with dispersion agree on the sign, and span 0.45 eV, or 22% of r²SCAN+rVV10's value."}], "structure": {"about": "The full layer as r²SCAN+rVV10 relaxed it, in Å, without the hydrogens on carbon. The vacuum lies along +z.", "cell_in_the_plane": [[11.05, 0.0], [-0.3, 10.82]], "molecules": ["N 1.74 2.96 17.44; C 0.36 2.78 17.78; C -0.45 3.88 18.04; C -1.81 3.70 18.26; C -2.37 2.43 18.25; C -1.54 1.33 18.03; C -0.19 1.50 17.78; H 2.31 2.16 17.72; H 2.73 10.36 17.53", "N 2.93 7.15 17.38; C 2.87 8.13 18.36; C 1.66 8.71 18.76; C 1.63 9.75 19.68; C 2.81 10.23 20.25; C 4.01 9.63 19.90; C 4.05 8.60 18.98; H 3.85 6.72 17.40; H 2.14 3.79 17.89"], "atoms_of_the_face_that_they_are_bonded_to": "Hf 1.90 3.25 15.09; O 3.07 10.74 16.70; Hf 2.11 6.81 15.48"}, "run_times": ["search for a layer's packing with the learned potential PET-MAD and D3(BJ), 10 runs (107 to 177 atoms): 521 to 1,044 s each on 32 vCPUs (AMD EPYC).", "r²SCAN+rVV10 relaxation, with the learned potential PET-MAD choosing the steps, 3 runs (93 to 107 atoms): 59 to 153 s each on 16 vCPUs (AMD EPYC, Intel Xeon).", "r²SCAN+rVV10 single point, with a search for lower electronic states, 7 runs (93 to 149 atoms): 105 to 737 s each on 16 vCPUs (AMD EPYC, Intel Xeon).", "anneals by molecular dynamics, and relaxations with a learned potential, and not DFT, 4 runs (107 to 149 atoms): 112 to 169 s each on one shared H100.", "r²SCAN+rVV10 start of a relaxation, with the learned potential PET-MAD choosing the steps, 20 runs (107 to 149 atoms): 59 to 417 s each on 16 vCPUs (AMD EPYC, Intel Xeon).", "r²SCAN+rVV10 relaxation of a molecule in the DFT code, with the learned potential PET-MAD choosing the steps (14 atoms): 20 s on 8 vCPUs (AMD EPYC).", "r²SCAN+rVV10 single point of a molecule in the DFT code, with a search for lower electronic states (14 atoms): 36 s on 8 vCPUs (AMD EPYC).", "search for a layer's weakest molecule with the learned potential PET-MAD and D3(BJ) (121 atoms): 53 s on 16 vCPUs (AMD EPYC).", "rev-vdW-DF2 single point, with a search for lower electronic states, 5 runs (93 to 135 atoms): 64 to 133 s each on 16 vCPUs (AMD EPYC, Intel Xeon).", "optB88-vdW single point, with a search for lower electronic states, 5 runs (93 to 135 atoms): 56 to 218 s each on 16 vCPUs (AMD EPYC, Intel Xeon).", "HSE06-D3(BJ) single point, with a search for lower electronic states, 5 runs (93 to 135 atoms): 345 to 1,324 s each on 16 vCPUs (AMD EPYC, Intel Xeon).", "ωB97M-V single point, with a search for lower electronic states, 5 runs (93 to 135 atoms): 1,722 to 6,694 s each on 16 vCPUs (AMD EPYC, Intel Xeon).", "rev-vdW-DF2 single point of a molecule in the DFT code, with a search for lower electronic states (14 atoms): 19 s on 8 vCPUs (AMD EPYC).", "optB88-vdW single point of a molecule in the DFT code, with a search for lower electronic states (14 atoms): 20 s on 8 vCPUs (AMD EPYC).", "HSE06-D3(BJ) single point of a molecule in the DFT code, with a search for lower electronic states (14 atoms): 27 s on 8 vCPUs (AMD EPYC).", "ωB97M-V single point of a molecule in the DFT code, with a search for lower electronic states (14 atoms): 63 s on 8 vCPUs (AMD EPYC)."]}